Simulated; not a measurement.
{"formula": "Fr2CeAgI6", "space_group": "Fm-3m", "property": "Bader charges", "method": {"name": "r²SCAN+U (U = 1 eV on Ce), with Bader's analysis of the density", "program": "our DFT code", "known_error": "In our tests on over 100 crystals, our DFT code's and VASP's mean charges of an element differed by 0.01 e in the median, and by about 0.3 e at most, in perchlorates, where our DFT code's match a calculation with all the electrons."}, "notes": ["A Bader charge is not an oxidation state: in a salt it's usually smaller, and in an alloy it also counts how the atoms share the space.", "Our own script averages the atoms' charges, and gives any maximum of the density on a bond between two like atoms of a non-metal or metalloid to those atoms.", "The values leave out spin–orbit coupling.", "The remaining notes are on the crystal's structure and ground state.", "Nearly all the compounds of Fr from which the hull is built are copies of like elements' compounds, so a missing competing phase is likelier than usual.", "In our tests on UO₂, CeO₂ and CeF₃, the gap in r²SCAN+U was about 1 to 3 eV too narrow (against the measured gaps in Chen and Kaltsoyannis, J. Phys. Chem. C 126, 11426, 2022; Lukens et al., Chemical Science, 2023; and Itoh et al., Journal of Luminescence, 2009).", "r²SCAN+U can choose the wrong magnetic order, or give one to a crystal that really has none."], "caution": "The crystal's structure or ground state is in some doubt; see the notes after the results.", "values": {"mean_charges_e": {"Fr": 0.87, "Ag": 0.45, "Ce": 1.83, "I": -0.67}, "mean_basin_volumes_Å3": {"Fr": 49.8, "Ag": 20.8, "Ce": 22.1, "I": 53.4}}, "structure": {"cell": {"a": 12.316}, "sites": [["Fr", "8c", 0.25, 0.25, 0.25], ["Ag", "4a", 0, 0, 0], ["Ce", "4b", 0.5, 0.5, 0.5], ["I", "24e", 0.2461, 0, 0]], "relaxed_in": "r²SCAN+U (U = 1 eV on Ce)", "starting_structure": "a guess, made by putting other elements into another crystal's structure, with its cell estimated from like compounds, by learned potentials and a fit to DFT's volumes"}, "ground_state": {"method": "r²SCAN+U", "program": "our DFT code", "energy_above_hull_meV_per_atom": 9, "magnetic_order": "ferromagnetic", "kind_of_order_is_decided_in_this_method": false}, "notes_on_the_results": {"notes": ["The remaining notes are on the crystal's structure and ground state.", "The magnetic order is undecided, since the lowest states are too close to rank with confidence. The spins lie 8.7 Å or more apart and hardly couple, so they would be paramagnetic at all but the lowest temperatures."]}, "run_times": {"this_property": ["Our DFT code, r²SCAN+U single point with Bader charges (10 atoms, 108 k-points, spin-polarised): 93 s on 4 vCPUs (Intel Xeon)."]}}